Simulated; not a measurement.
{"formula": "Na2AsTe2", "space_group": "P2_12_12_1", "property": "relaxed structure and formation energy", "method": {"name": "r²SCAN+rVV10", "program": "dft"}, "notes": ["The values with spin–orbit coupling rest on a further run, with no atom moved. All the others leave it out.", "The hull is built from a list of measured and predicted phases of these elements, in the same method. Most of those were relaxed by a learned potential and then loosely by DFT, which in a few left the potential's cell as it was.", "A label such as Na1 counts that element's sites, in the structure's order.", "The formation energy is relative to bcc Na, grey As and trigonal Te.", "Our list of phases has no other structure of this formula, so none was compared.", "The gap in r²SCAN+rVV10 is typically 20 to 30% too narrow, by our tests."], "values": {"formation_energy_eV_per_atom": -0.68, "energy_above_hull_meV_per_atom": 0, "cohesive_energy_eV_per_atom": 2.75, "band_gap_eV": 1.35, "gap_is_direct": false, "least_direct_gap_eV": 1.4, "density_g_per_cm3": 4.26, "volume_Å3_per_atom": 29.32, "magnetic_order": "none", "formation_energy_with_spin_orbit_eV_per_atom": -0.677, "band_gap_with_spin_orbit_eV": 1.28, "least_direct_gap_with_spin_orbit_eV": 1.29, "dimensions_of_bonding": 3, "is_polar": false, "nearest_neighbours_Å": {"As–As": 2.5, "As–Te": 2.59, "Na–As": 3.03, "Na–Te": 3.12}, "neighbours": {"Na1": "6 Te at 3.18 to 3.36 Å [NaTe₆ octahedron, angles 76 to 105°]", "Na2": "6 Te at 3.12 to 3.48 Å [NaTe₆ octahedron, uneven bonds, angles 77 to 107°]", "Na3": "2 As at 3.03 and 3.05 Å and 5 Te (4 at 3.12 to 3.32 and 1 at 3.83 Å) [1 more Te at 3.97 Å]", "Na4": "6 Te at 3.16 to 3.77 Å [1 more Te at 4.13 Å]", "As1 and As2": "1 As at 2.50 Å, 2 Te at 2.59 to 2.61 Å and 1 Na at 3.03 to 3.05 Å", "Te1 and Te2": "1 As at 2.61 Å and 6 Na at 3.18 to 3.83 Å", "Te3": "1 As at 2.59 Å and 5 Na at 3.16 to 3.33 Å", "Te4": "1 As at 2.59 Å and 6 Na at 3.12 to 3.36 Å"}, "shortest_distances_of_other_pairs_Å": {"Na–Na": 3.72}, "lowest_mixture_of_other_formulas": [{"formula": "Na2Te", "space_group": "Fm-3m", "share_of_atoms": 0.48, "formation_energy_eV_per_atom": -1.104, "structure_is_from": "the Materials Project"}, {"formula": "NaTe3", "space_group": "P-3c1", "share_of_atoms": 0.32, "formation_energy_eV_per_atom": -0.471, "structure_is_from": "the Materials Project"}, {"formula": "As", "share_of_atoms": 0.2}], "energy_above_that_mixture_meV_per_atom": 0}, "measured": ["Measured at an unlisted temperature: a = 8.714 Å, b = 9.819 Å and c = 13.988 Å (Zeitschrift für Kristallographie 197, 261, 1991; COD 8104423). The relaxed volume is 2.0% smaller. In the measured cell, the relaxed fractional coordinates put every atom within 0.09 Å of its measured place.", "Measured: volume 29.92 Å³/atom (diffraction)."], "structure": {"cell": {"a": 8.68, "b": 9.745, "c": 13.865}, "sites": [["Na", "4a", 0.0732, 0.1287, 0.3765], ["Na", "4a", 0.088, 0.638, 0.8708], ["Na", "4a", 0.1731, 0.561, 0.5619], ["Na", "4a", 0.2245, 0.7564, 0.3087], ["As", "4a", 0.1022, 0.9771, 0.0614], ["As", "4a", 0.2217, 0.8503, 0.6358], ["Te", "4a", 0.0123, 0.8445, 0.5005], ["Te", "4a", 0.0831, 0.4512, 0.2918], ["Te", "4a", 0.1028, 0.9592, 0.7888], ["Te", "4a", 0.2362, 0.2456, 0.5675]], "relaxed_in": "r²SCAN+rVV10", "before_relaxation": {"source": "a measured one from the Crystallography Open Database", "space_group": "P2_12_12_1", "cell": {"a": 8.714, "b": 9.819, "c": 13.988}, "sites": [["Na", "4a", 0.0767, 0.1251, 0.3761], ["Na", "4a", 0.0888, 0.6407, 0.8693], ["Na", "4a", 0.1763, 0.5601, 0.5632], ["Na", "4a", 0.2335, 0.753, 0.3087], ["As", "4a", 0.1008, 0.9748, 0.0611], ["As", "4a", 0.2275, 0.8527, 0.6342], ["Te", "4a", 0.0183, 0.8427, 0.5016], ["Te", "4a", 0.0825, 0.4494, 0.2934], ["Te", "4a", 0.1026, 0.9588, 0.7846], ["Te", "4a", 0.2376, 0.2449, 0.5665]]}}, "notes_on_the_results": {"notes": ["DFT reaches this structure both by itself and after a learned potential has taken the relaxation's first steps. No distortion of lower symmetry was looked for, except any that an order of spins or orbitals brings, so the crystal may be unstable against one.", "Its formula gives only the ratio of its atoms. Judged by their distances, some form As2Te4 groups.", "The relaxed crystal is itself among the listed phases, one from the Materials Project, and the Materials Project or the COD lists a sample in its space group.", "No moments survive from a start with parallel spins.", "The band gap is indirect, from a point near k = (0, 0.33, 0) to the zone-boundary point k = (0, 0, 0.5). The least direct gap lies at a point near k = (0.37, 0.02, 0). Here k is in the reciprocal axes of the conventional cell."], "on_the_method": {"known_error": "On compounds with a large volume per atom in our tests, it missed measured formation enthalpies by 0.06 eV per atom and volumes by 1.7% on average. Its competing phases and elements may have used any of our builds. Put on one zero, their energies agreed within 0.13 meV per atom in nine of ten, but about one magnetic run in fifty ended in another state."}}, "run_times": {"relaxation_and_ground_state": ["The learned potential PET-MAD, first guess at the structure, which DFT may not use (40 atoms): 17 s on 4 vCPUs (AMD EPYC).", "r²SCAN+rVV10 single point, 4 runs (40 atoms): from 36 s (8 k-points) to 4.5 min (8 k-points, spin-polarised) on 4 vCPUs, summing to 7.5 min.", "r²SCAN+rVV10 relaxation, 2 runs (40 atoms, 8 k-points): 73 s (10 steps) and 97 s (5 steps) on 4 vCPUs.", "r²SCAN+rVV10 single point with band energies, 2 runs (40 atoms, 8 k-points): 55 s (bands at 5 k-points) and 3.3 min (bands at 29 k-points) on 4 vCPUs (Intel Xeon 6975P-C).", "r²SCAN+rVV10 single point with band energies (40 atoms, 8 k-points, bands at 20 k-points): 4 s on one H100 GPU.", "r²SCAN+rVV10 single point with band energies (40 atoms, 8 k-points, bands at 20 k-points): 42 s on 16 vCPUs (Intel Xeon).", "r²SCAN+rVV10+SOC single point with band energies (40 atoms, 8 k-points, bands at 14 k-points): 7 s on one H100 GPU.", "Together these used 71 vCPU-minutes and 11 s of an H100."]}}